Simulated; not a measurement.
{"formula": "RaMg2Sb2", "space_group": "P-3m1", "property": "Bader charges", "method": {"name": "r²SCAN+rVV10, with Bader's analysis of the density", "program": "our DFT code", "known_error": "In our tests on over 100 crystals, our DFT code's and VASP's mean charges of an element differed by 0.01 e in the median, and by about 0.3 e at most, in perchlorates, where our DFT code's match a calculation with all the electrons."}, "notes": ["A Bader charge is not an oxidation state: in a salt it's usually smaller, and in an alloy it also counts how the atoms share the space.", "Our own script averages the atoms' charges, and gives any maximum of the density on a bond between two like atoms of a non-metal or metalloid to those atoms.", "The values leave out spin–orbit coupling.", "The remaining notes are on the crystal's structure and ground state.", "Nearly all the compounds of Ra from which the hull is built are copies of like elements' compounds, so a missing competing phase is likelier than usual.", "The gap in r²SCAN+rVV10 is typically 20 to 30% too narrow, by our tests.", "With spin–orbit coupling a gap in r²SCAN+rVV10 is usually too narrow, so it needn't be nearer the real one than the gap without."], "values": {"mean_charges_e": {"Ra": 1.35, "Mg": 1.54, "Sb": -2.22}, "mean_basin_volumes_Å3": {"Ra": 33.9, "Mg": 8.1, "Sb": 58.5}}, "structure": {"cell": {"a": 4.805, "c": 8.36}, "sites": [["Ra", "1a", 0, 0, 0], ["Mg", "2d", "1/3", "2/3", 0.3791], ["Sb", "2d", "1/3", "2/3", 0.725]], "relaxed_in": "r²SCAN+rVV10", "starting_structure": "a calculated one, made by putting other elements into a structure from the Materials Project or the Crystallography Open Database, with its cell estimated from like compounds, by learned potentials and a fit to DFT's volumes"}, "ground_state": {"method": "r²SCAN+rVV10", "program": "our DFT code", "energy_above_hull_meV_per_atom": 0, "magnetic_order": "none"}, "run_times": {"this_property": ["Our DFT code, r²SCAN+rVV10 single point with Bader charges (5 atoms, 288 k-points): 24 s on 4 vCPUs (Intel Xeon)."]}}